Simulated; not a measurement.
{"material": "amorphous InGaZnO₄", "defect": "Mg in place of Zn", "method": "These results are calculated by density functional theory, in the hybrid HSE06 unless a key names another functional. The film is modelled by 6 periodic cells, with no surface, which were chosen from 8 for a low energy and a wide gap. First the learned potential PET-MAD-S 1.6 quenched them from the melt at about 60 K/ps, with springs to keep hot anions from pairing. r²SCAN then aged each by keeping whichever of over 100 local disturbances lowered it, and r²SCAN+rVV10 relaxed it to zero stress. Plain r²SCAN then relaxed its atoms once more. Each site is a random Zn atom of a cell. The film only relaxes about the defect, and isn't melted or annealed with it, so an impurity that was there during growth may be bonded otherwise. Our plane-wave PAW DFT code relaxed each charge at fixed volume and spin, first in r²SCAN (500 eV) from distorted starts and from the neighbouring charges' structures, and then in HSE06 (450 eV) from the best of those, at the k-point (¼, ¼, ¼), with Γ too for the band edges. Spin–orbit coupling and zero-point motion are left out. Charged cells have Kumagai and Oba's correction, and vertical levels that of Gake et al., both in our own code, with the film's dielectric constants from perturbation theory in r²SCAN, at Γ in one to three of its cells.", "known_error": "In our tests, mostly on vacancies, H and main-group guests in oxides and nitrides, a site's thermodynamic level in HSE06 moved by 0.05 eV in VASP at the same structures (root mean square), by 0.2 in a cell four times as large, and by 0.2 with 60% more starts, which moved a mean of six sites by 0.1. Most hardly moved, and a few by 1 eV or more. Those starts moved HSE06's vertical levels by 0.4 eV, and formation energies in both HSE06 and r²SCAN by 0.2, apart from two sites in Si₃N₄. Where we compared them, HSE06's gaps of such cells lay from about 1.5 eV under measured ones (SiO₂ and AlN) to about 1 over (Nb₂O₅), so whether a level near an edge is in a real film's gap isn't settled.", "check_against_measurements": "In HSE06, eleven vertical levels in amorphous oxides were 0.9 eV from measured absorption, photoemission and detrapping energies (root mean square), which misses our bar of 0.6, though an absorption also has the attraction that these leave out. The error in a change was 1.2 eV, against 2.1 for predicting none. HSE06's thermodynamic levels in two silicate glasses failed against redox potentials in melts: under 80% of pairs were in order, and changes were worse than predicting none. A melt compensates each charge and these cells don't, and the errors follow the defect's charge, by about 1 eV for each unit.", "definitions": "A level is the Fermi level at which two relaxed charges are equal in energy, whatever barrier lies between them. A vertical level keeps the atoms of its first charge, and has no attraction between electron and hole. Each method's edges are its own highest filled and lowest empty levels of the same cell with nothing added. They can be tail states, and they and the film's own traps can lie on the miscoordinated atoms that a fast quench leaves. U is the level at which a charge gains an electron less that at which it loses one. It is given only at sites where every carrier is on or beside the defect, and the spin on the Mg changes in both steps with no bond between anions made or broken, so its mean needn't be the difference of the mean levels. A carrier counts as spread if under about half of it lies in a sphere of 15 atoms' volume. So small a cell can't hold a shallow, hydrogen-like state. A state with no unpaired electron is spin-restricted. Each method has its own state of each charge, which is the lowest that it found, except that one with a spread carrier has to be 0.7 eV lower to count, and one with a carrier trapped elsewhere 0.5 eV. Charges that weren't tried can be lower, as the film itself can trap further carriers. A bond is any contact within 0.45 Å of the covalent radii's sum that no third atom bridges at over 80°. Formation energies have the Fermi level at the method's own valence edge, and exchange atoms with hcp Mg and hcp Zn. They leave out what the glass itself gained, where undoing the defect shows a gain. If the Mg held all the change, its formal valence would be the charge plus 2. An atom's spin or share is that in its Voronoi cell.", "charges_tried": ["+1", "0", "−1"], "site": "3 of 6", "place_angstrom": [2.74, 4.76, 0.84], "bonds_of_the_Zn_that_was_there_in_r2scan": "O at 1.96, O at 1.97, O at 1.98, O at 2.11 Å", "the_host_cells_atoms_by_number_of_bonds_in_r2scan": {"Ga": {"4": 9, "5": 6}, "In": {"5": 5, "6": 10}, "O": {"3": 24, "4": 36}, "Zn": {"4": 10, "5": 5}}, "structure_before_relaxing_made_from_the_r2scan_host": {"lattice_angstrom": [[11.193, -0.262, -0.136], [-0.263, 10.803, -0.078], [-0.131, -0.079, 10.673]], "positions_angstrom": {"Ga1": [0.13, 7.38, 0.63], "Ga2": [2.57, 9.74, 6.59], "Ga3": [3.86, 1.04, 4.49], "Ga4": [5.54, 6.13, 0.78], "Ga5": [6.96, 1.76, 7.5], "Ga6": [9.32, 9.32, 11.38], "Ga7": [7.17, 3.53, 2.09], "Ga8": [4.3, 9.15, 3.38], "Ga9": [9.48, 0.46, 6.67], "Ga10": [1.56, 3.1, 3.45], "Ga11": [9.74, 8.74, 3.86], "Ga12": [3.21, 8.13, 0.65], "Ga13": [6.94, 7.1, 3.56], "Ga14": [5.36, 2.3, 10.32], "Ga15": [8.97, 8.47, 6.85], "In16": [2.09, 1.77, 6.79], "In17": [7.76, 2.2, 4.61], "In18": [4.68, 3.79, 7.03], "In19": [1.55, 6.71, 3.29], "In20": [4.29, 6.9, 5.77], "In21": [10.52, 3.91, 1.05], "In22": [4.56, 4.21, 3.6], "In23": [0.8, 10.43, 9.0], "In24": [10.08, 5.67, 8.34], "In25": [3.47, 1.12, 1.37], "In26": [7.38, 5.16, 6.05], "In27": [1.71, 4.87, 6.41], "In28": [4.36, 10.01, 8.98], "In29": [6.05, 9.75, 5.97], "In30": [10.47, 2.58, 8.89], "O31": [6.67, 5.79, 10.16], "O32": [5.87, 8.57, 9.52], "O33": [6.16, 5.68, 4.44], "O34": [0.9, 1.2, 2.87], "O35": [2.98, 0.22, 8.07], "O36": [9.38, 7.53, 10.98], "O37": [10.04, 7.03, 6.79], "O38": [8.85, 4.21, 4.88], "O39": [2.71, 8.86, 9.72], "O40": [5.22, -0.16, 4.45], "O41": [5.42, 5.82, 7.2], "O42": [2.51, 4.77, 2.8], "O43": [8.6, 4.72, 1.95], "O44": [3.66, 4.84, 5.39], "O45": [9.15, 9.92, 8.02], "O46": [8.77, 7.16, 3.83], "O47": [5.62, 4.69, 1.85], "O48": [3.22, 7.77, 4.12], "O49": [0.42, 6.83, 9.6], "O50": [-0.2, 3.56, 3.12], "O51": [3.35, 2.34, 3.22], "O52": [8.77, 1.85, 7.92], "O53": [-0.13, 6.12, 1.99], "O54": [9.45, 4.27, 9.84], "O55": [0.45, 5.91, 4.91], "O56": [8.03, 5.49, 7.95], "O57": [7.86, 10.2, 0.2], "O58": [9.86, 1.55, 5.19], "O59": [4.2, 8.91, 6.79], "O60": [9.37, 9.59, 5.44], "O61": [5.9, 2.95, 8.68], "O62": [3.92, 3.08, 0.32], "O63": [7.15, 2.77, 0.35], "O64": [11.04, 4.04, 7.35], "O65": [5.83, 8.32, 4.36], "O66": [7.58, 0.6, 5.98], "O67": [0.3, 1.29, 7.91], "O68": [6.65, 3.17, 6.26], "O69": [9.58, 9.92, 2.47], "O70": [3.78, 6.37, 0.36], "O71": [10.19, 1.86, 0.18], "O72": [6.25, 0.13, 8.1], "O73": [2.97, 10.47, 2.74], "O74": [1.63, 8.0, 1.54], "O75": [8.46, 1.89, 2.61], "O76": [1.28, 3.08, 5.32], "O77": [-0.26, 9.97, 10.75], "O78": [1.03, 9.05, 7.35], "O79": [1.89, 1.07, 10.51], "O80": [2.33, 6.77, 6.89], "O81": [4.07, 2.02, 6.03], "O82": [2.71, 3.54, 7.93], "O83": [0.37, 8.59, 4.12], "O84": [4.63, 8.82, 1.57], "O85": [7.16, 8.22, 7.02], "O86": [6.14, 2.79, 3.45], "O87": [6.78, 7.31, 1.72], "O88": [5.08, 0.62, 0.07], "O89": [1.14, 3.99, 0.0], "O90": [2.34, 0.1, 5.33], "Zn91": [9.83, 5.36, 3.58], "Zn92": [2.28, 2.82, 9.67], "Zn93": [7.39, 9.79, 8.87], "Zn94": [10.49, 3.36, 5.53], "Zn95": [0.44, 1.03, 1.0], "Zn96": [8.29, 6.26, 0.84], "Zn97": [6.44, 6.92, 8.48], "Zn98": [6.34, 9.05, 0.74], "Zn99": [7.48, 4.16, 9.4], "Zn100": [1.2, 10.24, 3.52], "Zn101": [8.39, 1.27, 0.77], "Zn102": [10.22, 1.29, 3.25], "Zn103": [0.48, 7.66, 5.94], "Zn104": [1.86, 7.53, 8.55], "Mg105": [2.74, 4.76, 0.84]}}, "gap_in_hse06_ev": 2.7, "gap_in_r2scan_ev": 1.5, "levels": [{"charges": "+1/0", "above_valence_edge_in_hse06_ev": 0.55, "below_conduction_edge_in_hse06_ev": 2.15, "above_valence_edge_in_r2scan_ev": -0.32, "notes_on_hse06": ["Here the spin changes on the atoms beside the Mg, and hardly on the Mg itself."]}, {"charges": "0/−1", "above_valence_edge_in_hse06_ev": null, "below_conduction_edge_in_hse06_ev": null, "notes_on_hse06": ["Here there is no value, as a carrier is spread over the cell at charge −1."]}], "vertical_levels": [{"from_charge": "+1", "to_charge": "0", "above_valence_edge_in_hse06_ev": 2.0, "below_conduction_edge_in_hse06_ev": 0.7}], "states_in_hse06": [{"charge": "+1", "unpaired_electrons": 1, "carriers": "on or beside the defect", "lowest_of_the_charges_tried_at_fermi_levels": "below 0.55 eV", "formation_energy_in_r2scan_ev": -2.2, "correction_included_in_hse06_ev": 0.12, "bonds_of_the_added_Mg": "O at 1.97, O at 1.97, O at 1.97, O at 2.16, O at 2.31 Å", "atoms_with_most_spin": [{"atom": "O89", "spin": 0.93, "from_the_added_atom_angstrom": 2.2, "bonds": "Zn at 2.03, Mg at 2.16, In at 2.46 Å"}], "unpaired_electrons_tried_in_either_method": [1], "starts": {"HSE06": 4, "r²SCAN": 15}, "largest_force_ev_per_angstrom": 0.017, "relaxed_positions_of_atoms_that_moved_over_0.15_angstrom": {"Ga4": [5.57, 6.3, 0.75], "Ga7": [6.99, 3.67, 1.97], "Ga9": [9.27, 0.4, 6.52], "In21": [10.36, 3.88, 1.11], "In30": [10.34, 2.51, 8.83], "O33": [6.24, 5.58, 4.35], "O47": [5.39, 4.78, 1.77], "O49": [0.48, 6.64, 9.62], "O60": [9.21, 9.55, 5.36], "O66": [7.46, 0.64, 5.86], "O67": [0.57, 1.48, 8.17], "O89": [1.34, 4.09, 0.1], "Mg105": [3.23, 4.69, 0.95]}}, {"charge": "0", "unpaired_electrons": 0, "lowest_of_the_charges_tried_at_fermi_levels": "above 0.55 eV", "formation_energy_in_r2scan_ev": -2.51, "bonds_of_the_added_Mg": "O at 1.97, O at 1.98, O at 1.99, O at 2.03 Å", "unpaired_electrons_tried_in_either_method": [0], "starts": {"HSE06": 2, "r²SCAN": 8}, "largest_force_ev_per_angstrom": 0.023, "relaxed_positions_of_atoms_that_moved_over_0.15_angstrom": {"Ga9": [9.33, 0.41, 6.58], "O67": [0.49, 1.4, 8.1]}}, {"charge": "−1", "unpaired_electrons": 1, "carriers": "some spread over the cell", "bonds_of_the_added_Mg": "O at 1.97, O at 1.98, O at 1.99, O at 2.03 Å", "atoms_with_most_spin": [{"atom": "In25", "spin": 0.03, "from_the_added_atom_angstrom": 3.7, "bonds": "O at 2.07, O at 2.09, O at 2.12, O at 2.21, O at 2.31 Å"}], "unpaired_electrons_tried_in_either_method": [1], "starts": {"HSE06": 2, "r²SCAN": 11}, "largest_force_ev_per_angstrom": 0.019}]}